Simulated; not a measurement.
{"formula": "V4Mo2O13", "space_group": "P1", "property": "infrared spectrum", "method": {"name": "r²SCAN+U (U = 1 eV on V and 2.7 eV on Mo), from the harmonic vibrations at Γ and the Born charges, with those charges from Berry phases, and with the electronic permittivity in HSE06", "program": "dft", "known_error": "In our tests of r²SCAN on 200 measured infrared and Raman lines of 41 crystals, half of the frequencies were within 1.6% and nine in ten within 7%, soft ones worst, but no intensity was compared with a measurement; none of those tests was on a magnet."}, "notes": ["In our tests HSE06's electronic permittivity was 5% below the measured one in MnO, and 7 to 25% below PBEsol+U's in four oxides.", "By symmetry, the optical modes are 54A, seen in both Raman and infrared spectra.", "Only a few kinds of bond are examined in naming a mode's motion, so it may also stretch others.", "The lines are at their harmonic, transverse frequencies. Stability away from Γ wasn't calculated. Intensities are areas, averaged over directions and for a mole of the formula as it's written. A relative one has the largest as 100. Only the main shares of the kinetic energy are given.", "The remaining notes are on the crystal's structure and ground state.", "In our tests on oxides, the gap in r²SCAN with a U missed measured ones by 0.5 eV on average, and was about as often too wide as too narrow.", "r²SCAN+U can choose the wrong magnetic order, or give one to a crystal that really has none."], "caution": "The crystal's structure or ground state is in some doubt; see the notes after the results.", "values": {"infrared_active_lines": 54, "strongest_line_cm-1": 729, "its_intensity_km_per_mol": 2053, "total_intensity_km_per_mol": 20177, "highest_polar_longitudinal_frequency_cm-1": 978, "lines": [{"frequency_cm-1": 86, "symmetry": "A", "relative_intensity": 0, "raman_active": true, "kinetic_energy": "Mo 52%, O 35%"}, {"frequency_cm-1": 102, "symmetry": "A", "relative_intensity": 0, "raman_active": true, "kinetic_energy": "V 45%, O 34%, Mo 21%"}, {"frequency_cm-1": 110, "symmetry": "A", "relative_intensity": 0, "raman_active": true, "kinetic_energy": "O 37%, Mo 35%, V 28%"}, {"frequency_cm-1": 129, "symmetry": "A", "relative_intensity": 0, "raman_active": true, "kinetic_energy": "O 59%, V 23%, Mo 18%"}, {"frequency_cm-1": 135, "symmetry": "A", "relative_intensity": 0, "raman_active": true, "kinetic_energy": "O 42%, Mo 39%, V 20%"}, {"frequency_cm-1": 147, "symmetry": "A", "relative_intensity": 0, "raman_active": true, "kinetic_energy": "O 54%, Mo 34%"}, {"frequency_cm-1": 156, "symmetry": "A", "relative_intensity": 0, "raman_active": true, "kinetic_energy": "O 74%, V 19%"}, {"frequency_cm-1": 167, "symmetry": "A", "relative_intensity": 4, "raman_active": true, "kinetic_energy": "O 55%, V 28%, Mo 18%"}, {"frequency_cm-1": 170, "symmetry": "A", "relative_intensity": 0, "raman_active": true, "kinetic_energy": "O 80%, V 15%"}, {"frequency_cm-1": 179, "symmetry": "A", "relative_intensity": 3, "raman_active": true, "kinetic_energy": "O 63%, V 27%"}, {"frequency_cm-1": 195, "symmetry": "A", "relative_intensity": 9, "raman_active": true, "kinetic_energy": "V 45%, O 40%"}, {"frequency_cm-1": 206, "symmetry": "A", "relative_intensity": 2, "raman_active": true, "kinetic_energy": "O 59%, V 26%"}, {"frequency_cm-1": 212, "symmetry": "A", "relative_intensity": 6, "raman_active": true, "kinetic_energy": "O 56%, V 26%, Mo 18%"}, {"frequency_cm-1": 223, "symmetry": "A", "relative_intensity": 19, "raman_active": true, "kinetic_energy": "V 53%, O 38%"}, {"frequency_cm-1": 238, "symmetry": "A", "relative_intensity": 6, "raman_active": true, "kinetic_energy": "V 60%, O 35%"}, {"frequency_cm-1": 254, "symmetry": "A", "relative_intensity": 9, "raman_active": true, "kinetic_energy": "O 73%, V 20%"}, {"frequency_cm-1": 262, "symmetry": "A", "relative_intensity": 3, "raman_active": true, "kinetic_energy": "O 74%, V 25%"}, {"frequency_cm-1": 267, "symmetry": "A", "relative_intensity": 2, "raman_active": true, "kinetic_energy": "O 79%, V 15%"}, {"frequency_cm-1": 276, "symmetry": "A", "relative_intensity": 7, "raman_active": true, "kinetic_energy": "O 65%, V 31%"}, {"frequency_cm-1": 281, "symmetry": "A", "relative_intensity": 5, "raman_active": true, "kinetic_energy": "O 67%, V 25%"}, {"frequency_cm-1": 286, "symmetry": "A", "relative_intensity": 7, "raman_active": true, "kinetic_energy": "O 70%, V 24%"}, {"frequency_cm-1": 295, "symmetry": "A", "relative_intensity": 5, "raman_active": true, "kinetic_energy": "O 83%"}, {"frequency_cm-1": 301, "symmetry": "A", "relative_intensity": 0, "raman_active": true, "kinetic_energy": "O 70%, V 27%"}, {"frequency_cm-1": 316, "symmetry": "A", "relative_intensity": 2, "raman_active": true, "kinetic_energy": "O 83%"}, {"frequency_cm-1": 321, "symmetry": "A", "relative_intensity": 6, "raman_active": true, "kinetic_energy": "O 76%, V 18%"}, {"frequency_cm-1": 329, "symmetry": "A", "relative_intensity": 6, "raman_active": true, "kinetic_energy": "O 72%, V 24%"}, {"frequency_cm-1": 338, "symmetry": "A", "relative_intensity": 14, "raman_active": true, "kinetic_energy": "O 61%, V 38%"}, {"frequency_cm-1": 352, "symmetry": "A", "relative_intensity": 7, "raman_active": true, "kinetic_energy": "O 83%"}, {"frequency_cm-1": 361, "symmetry": "A", "relative_intensity": 56, "raman_active": true, "kinetic_energy": "O 57%, V 40%"}, {"frequency_cm-1": 369, "symmetry": "A", "relative_intensity": 2, "raman_active": true, "kinetic_energy": "O 89%"}, {"frequency_cm-1": 371, "symmetry": "A", "relative_intensity": 14, "raman_active": true, "kinetic_energy": "O 51%, V 47%"}, {"frequency_cm-1": 387, "symmetry": "A", "relative_intensity": 5, "raman_active": true, "kinetic_energy": "O 86%"}, {"frequency_cm-1": 390, "symmetry": "A", "relative_intensity": 2, "raman_active": true, "kinetic_energy": "O 56%, V 42%"}, {"frequency_cm-1": 405, "symmetry": "A", "relative_intensity": 3, "raman_active": true, "kinetic_energy": "O 52%, V 46%"}, {"frequency_cm-1": 412, "symmetry": "A", "relative_intensity": 9, "raman_active": true, "kinetic_energy": "O 88%"}, {"frequency_cm-1": 417, "symmetry": "A", "relative_intensity": 7, "raman_active": true, "kinetic_energy": "O 84%"}, {"frequency_cm-1": 433, "symmetry": "A", "relative_intensity": 8, "raman_active": true, "kinetic_energy": "O 91%"}, {"frequency_cm-1": 445, "symmetry": "A", "relative_intensity": 2, "raman_active": true, "kinetic_energy": "O 92%"}, {"frequency_cm-1": 459, "symmetry": "A", "relative_intensity": 18, "raman_active": true, "kinetic_energy": "O 85%"}, {"frequency_cm-1": 480, "symmetry": "A", "relative_intensity": 52, "raman_active": true, "kinetic_energy": "O 83%, V 16%", "motion": "stretches V–O"}, {"frequency_cm-1": 517, "symmetry": "A", "relative_intensity": 43, "raman_active": true, "kinetic_energy": "O 86%", "motion": "stretches V–O"}, {"frequency_cm-1": 565, "symmetry": "A", "relative_intensity": 57, "raman_active": true, "kinetic_energy": "O 66%, V 34%", "motion": "stretches V–O"}, {"frequency_cm-1": 605, "symmetry": "A", "relative_intensity": 64, "raman_active": true, "kinetic_energy": "O 89%", "motion": "stretches V–O"}, {"frequency_cm-1": 666, "symmetry": "A", "relative_intensity": 40, "raman_active": true, "kinetic_energy": "O 91%", "motion": "stretches V–O"}, {"frequency_cm-1": 729, "symmetry": "A", "relative_intensity": 100, "raman_active": true, "kinetic_energy": "O 81%, Mo 18%", "motion": "stretches Mo–O"}, {"frequency_cm-1": 745, "symmetry": "A", "relative_intensity": 39, "raman_active": true, "kinetic_energy": "O 83%, Mo 16%", "motion": "stretches Mo–O"}, {"frequency_cm-1": 771, "symmetry": "A", "relative_intensity": 49, "raman_active": true, "kinetic_energy": "O 86%", "motion": "stretches Mo–O"}, {"frequency_cm-1": 779, "symmetry": "A", "relative_intensity": 12, "raman_active": true, "kinetic_energy": "O 82%", "motion": "stretches Mo–O"}, {"frequency_cm-1": 835, "symmetry": "A", "relative_intensity": 73, "raman_active": true, "kinetic_energy": "O 76%, V 21%", "motion": "stretches V–O"}, {"frequency_cm-1": 842, "symmetry": "A", "relative_intensity": 73, "raman_active": true, "kinetic_energy": "O 81%, Mo 17%", "motion": "stretches Mo–O"}, {"frequency_cm-1": 864, "symmetry": "A", "relative_intensity": 31, "raman_active": true, "kinetic_energy": "O 78%, V 19%", "motion": "stretches V–O"}, {"frequency_cm-1": 887, "symmetry": "A", "relative_intensity": 49, "raman_active": true, "kinetic_energy": "O 86%", "motion": "stretches Mo–O"}, {"frequency_cm-1": 908, "symmetry": "A", "relative_intensity": 45, "raman_active": true, "kinetic_energy": "O 93%", "motion": "stretches Mo–O"}, {"frequency_cm-1": 922, "symmetry": "A", "relative_intensity": 3, "raman_active": true, "kinetic_energy": "O 88%", "motion": "stretches Mo–O"}]}, "structure": {"cell": {"a": 5.064, "b": 5.226, "c": 9.137, "alpha": 99.43, "beta": 89.63, "gamma": 98.81}, "sites": [["V", "1a", 0, 0, 0], ["V", "1a", 0.1394, 0.7737, 0.6768], ["V", "1a", 0.5086, 0.2395, 0.2517], ["V", "1a", 0.7331, 0.1103, 0.6195], ["Mo", "1a", 0.0408, 0.718, 0.3205], ["Mo", "1a", 0.4609, 0.5124, 0.9103], ["O", "1a", 0.0115, 0.912, 0.5005], ["O", "1a", 0.2089, 0.4558, 0.3297], ["O", "1a", 0.2061, 0.9255, 0.1949], ["O", "1a", 0.2867, 0.321, 0.0391], ["O", "1a", 0.2827, 0.778, 0.8833], ["O", "1a", 0.4775, 0.3031, 0.7445], ["O", "1a", 0.4722, 0.8203, 0.6048], ["O", "1a", 0.602, 0.1795, 0.4139], ["O", "1a", 0.7123, 0.597, 0.2584], ["O", "1a", 0.7369, 0.122, 0.1122], ["O", "1a", 0.7894, 0.6347, 0.9693], ["O", "1a", 0.9353, 0.0217, 0.7832], ["O", "1a", 0.9712, 0.4698, 0.6383]], "relaxed_in": "r²SCAN+U (U = 1 eV on V and 2.7 eV on Mo)", "starting_structure": "a calculated one from the Open Quantum Materials Database"}, "ground_state": {"method": "r²SCAN+U", "program": "dft", "energy_above_hull_meV_per_atom": 101, "magnetic_order": "ferromagnetic", "kind_of_order_is_decided_in_this_method": false}, "notes_on_the_results": {"notes": ["The Born charges, as means over directions and each element's atoms, are 3.88 for V, 4.75 for Mo and −1.92 for O. A line's dipole needn't follow from the mean Born charges, since their principal values run from 0.80 to 5.93 for V and from −5.70 to −0.26 for O.", "The remaining notes are on the crystal's structure and ground state.", "The magnetic order is undecided, since the lowest states are too close to rank with confidence.", "The gap depends on the order: in r²SCAN+U and on the same k-points, another state, with opposed spins and no net moment, has a gap that is 0.16 eV wider."]}, "run_times": {"this_property": ["r²SCAN+U finite-difference Γ-point phonons with their ground state (19 atoms, 168 k-points, spin-polarised): 52 min on 16 vCPUs (AMD EPYC).", "r²SCAN+U single point with Berry-phase polarisation, 115 runs (19 atoms, 224 k-points, spin-polarised): 46 s to 1.7 min each on 16 vCPUs, summing to 2.1 h.", "HSE06 single point (19 atoms, 40 k-points, spin-polarised): 19 min on 16 vCPUs (AMD EPYC).", "HSE06 DFPT permittivity and Born charges with their ground state (19 atoms, 40 k-points, further k-points of its own for the field's response, spin-polarised): 12 min on 32 vCPUs (AMD EPYC).", "Together these used 59 vCPU-hours."]}}